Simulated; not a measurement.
{"subject": "Segregation of F as an interstitial to the coincidence interface of Al3Sc(111) with N-terminated TiN(111)", "series": ["Guests as interstitials at the coincidence interface of Al3Sc(111) with N-terminated TiN(111), in which the guest changes", "F as an interstitial at the interfaces of Al3Sc (L12), in which the other material or the faces that meet changes"], "method": "Plane-wave PAW r²SCAN, at a cutoff of 570 eV, with no spin–orbit coupling, zero-point energy or entropy. The periodic cell has 156 sites and one guest for every 0.87 nm² of the interface, 10.0 Å from its images. Its size is fixed, and its second interface, whose atoms are held, is 13.0 Å away across the Al3Sc. The learned potential PET-MAD proposed forms at the interface from 58 starts. r²SCAN relaxed 6 of those forms, mostly the likeliest to be lowest. The perfect crystal, in a cell of 108 sites, was searched likewise. Throughout, the perfect crystal included, the guest is an added atom. It may prefer another sort of site, which isn't compared here. A guest beside a vacancy wasn't tried, and a large one may lie lower there. Nor was it tried on the sites of the TiN or inside that, where it may lie lower. Relaxations ran to 0.015 eV/Å, looser than the program's default, on 4 k-points with a Gaussian smearing of 0.25 eV. Each energy is a single point on 27 k-points, at a smearing of 0.15 eV, with a search for lower electronic states, extrapolated to no smearing. In those the program solves a few k-points and interpolates to the rest, which isn't its default, and the search's trials take a coarser mesh. The other cells' meshes are about as dense. The other methods are such single points on r²SCAN's lowest structures, scaled to their own volume of Al3Sc: PBEsol (510 eV, lengths × 0.9961) and RPBE (510 eV, lengths × 1.0128). Neighbours are an element's atoms up to 1.25 times as far as its nearest. A Bader charge is left out where the program warned that the basins are ill-defined. A segregation energy is a form's energy less that of the guest's lowest form in the perfect crystal, so a negative one means that the interface binds it. Whether the guest would dissolve or precipitate isn't tested.", "known_errors": "In our tests on 6 cases at interfaces, twice the area moved the lowest segregation energy by 0.04 eV on average (8% of the mean size, and at most 0.11 eV), and the change in the work of separation by 0.07 eV on average (8% of the mean size, and at most 0.18 eV). Harder searches on other potentials found a form over 0.05 eV lower, in the bulk or at the interface, in none of 20 random cases, and on the faces in 4 of 20. None of those tests had a compound wire or SiO2. An added guest in a conducting compound has many forms. ", "lab_check": "Too few measurements could be compared to pass or fail our segregation energies at interfaces. Against the only one, a loosely measured enthalpy at Al's interface with Al₂O₃, r²SCAN bound the guest too weakly, by 57% of the measured size.", "clean_interface": {"method": "r²SCAN", "surface_cells_of_wire_and_partner": [1, 4], "angle_between_their_shortest_lattice_vectors_deg": 0.0, "wire_strain_percent": 0, "partner_principal_strains_percent": [-3.4, -3.4], "wire_thickness_A": 13.0, "partner_thickness_A": 8.8, "wire_atoms_in_a_full_layer": 12, "wire_atoms_added_at_the_interface": 0, "wires_outer_layers": [{"atoms": 12, "spacing_from_the_partners_first_layer_A": 1.15}], "pairs_across_the_interface": {"Al-N": {"shortest_A": 1.98, "within_2.3_A": {"pairs_per_nm2": 31.1, "mean_A": 1.98}}, "Al-Ti": {"shortest_A": 2.95, "within_3.37_A": {"pairs_per_nm2": 31.1, "mean_A": 2.96}}, "Sc-N": {"shortest_A": 2.16, "within_2.89_A": {"pairs_per_nm2": 10.4, "mean_A": 2.16}}, "Sc-Ti": {"shortest_A": 3.1, "within_3.96_A": {"pairs_per_nm2": 10.4, "mean_A": 3.1}}}, "work_of_separation_J_m2": 4.72, "work_of_parting_one_layer_within_the_wire_J_m2": 2.67, "found_by": "learned potentials' searches over translations and the number of the wire's formula units, with the lowest forms relaxed in r²SCAN. The orientation and termination were chosen, and the interface was kept sharp."}, "in_the_perfect_crystal": [{"form": "interstitial", "r²SCAN": {"nearest_site_of_the_clean_cell_A": 1.69, "guest_to_neighbours_A": {"Al": [1.94, 1.94, 1.94], "Sc": [2.19]}, "guest_Voronoi_volume_A3": 11.8, "largest_move_of_the_host_A": 0.26, "guest_Bader_charge_e": -1.12}}, {"form": "interstitial", "r²SCAN": {"nearest_site_of_the_clean_cell_A": 1.48, "guest_to_neighbours_A": {"Al": [1.82, 1.82], "Sc": [2.37, 2.37]}, "guest_Voronoi_volume_A3": 11.6, "largest_move_of_the_host_A": 0.35, "guest_Bader_charge_e": -1.1, "above_the_lowest_eV": 0.1}}], "at_the_interface": [{"form": "interstitial, 1.3 Å from the plane", "such_places_per_nm2": 3.46, "r²SCAN": {"nearest_site_of_the_clean_cell_A": 1.7, "guest_to_neighbours_A": {"Al": [1.92, 1.92, 1.92], "Sc": [2.04], "N": [2.47, 2.47, 2.47]}, "guest_Voronoi_volume_A3": 10.8, "largest_move_of_the_host_A": 0.34, "guest_Bader_charge_e": -1.04, "segregation_energy_eV": -1.17}}, {"form": "interstitial, 1.4 Å from the plane", "such_places_per_nm2": 10.37, "r²SCAN": {"nearest_site_of_the_clean_cell_A": 1.57, "guest_to_neighbours_A": {"Al": [1.93, 1.93, 1.93], "Sc": [2.13], "N": [2.45, 2.72, 2.72]}, "guest_Voronoi_volume_A3": 11.1, "largest_move_of_the_host_A": 0.37, "segregation_energy_eV": -1.07}}, {"form": "interstitial, 2.7 Å from the plane", "such_places_per_nm2": 10.37, "r²SCAN": {"nearest_site_of_the_clean_cell_A": 1.5, "guest_to_neighbours_A": {"Al": [1.85, 1.85], "Sc": [2.29, 2.3]}, "guest_Voronoi_volume_A3": 11.6, "largest_move_of_the_host_A": 0.38, "segregation_energy_eV": -0.12}}, {"form": "interstitial, 2.8 Å from the plane", "such_places_per_nm2": 3.46, "r²SCAN": {"nearest_site_of_the_clean_cell_A": 1.69, "guest_to_neighbours_A": {"Al": [1.95, 1.95, 1.95], "Sc": [2.15]}, "guest_Voronoi_volume_A3": 11.5, "largest_move_of_the_host_A": 0.28, "segregation_energy_eV": -0.05}}, {"form": "interstitial, 3.6 Å from the plane", "such_places_per_nm2": 10.37, "r²SCAN": {"nearest_site_of_the_clean_cell_A": 1.68, "guest_to_neighbours_A": {"Al": [1.95, 1.96, 1.98], "Sc": [2.19]}, "guest_Voronoi_volume_A3": 12.0, "largest_move_of_the_host_A": 0.3, "segregation_energy_eV": -0.05}}, {"form": "interstitial, 3.3 Å from the plane", "such_places_per_nm2": 3.46, "r²SCAN": {"nearest_site_of_the_clean_cell_A": 1.69, "guest_to_neighbours_A": {"Al": [1.93, 1.93, 1.93], "Sc": [2.2]}, "guest_Voronoi_volume_A3": 11.9, "largest_move_of_the_host_A": 0.26, "segregation_energy_eV": 0.13}}], "lowest_form": {"segregation_energy_eV": {"r²SCAN": -1.17, "PBEsol": -1.02, "RPBE": -0.92}, "agreement": "The methods agree on the sign. In r²SCAN, PBEsol and RPBE the interface binds the guest. They span 0.25 eV, or 21% of the largest."}, "cohesion": {"method": "The cell is parted between its two materials by 13 Å of vacuum, with a dipole correction, and relaxed. The change in the work of separation is the guest's energy on the faces less that in its lowest form at the interface (Rice and Wang's measure), so a positive one strengthens it and a negative one embrittles it. This is ideal brittle parting, with no plasticity, and it matters only as far as the guest gathers there. r²SCAN relaxed 6 forms on the faces, all but one from the potential. The two materials stay joined at the cell's second interface.", "lab_check": "This sort missed its lab check, of the sign of a guest's effect on adhesion. With the guest in the lowest form that counted on either face, r²SCAN (in some cases r²SCAN+rVV10) had the right sign in 12 of 13 cases where it lowers a measured adhesion, and in 6 of 11 where it raises one (3 of 11 before we found values on oxides' faces unsound, and stopped counting them). With the guest kept on the wire's face those were 9 of 13 and 9 of 11. Most of the measurements are loose, and a bare face can be far more reactive than a real one.", "doubts": ["Some of these results are doubtful; see the notes after them."], "with_the_guest_on_the_face_of_the_wire": {"form": "added, 1.3 Å beyond the outermost plane of the face of Al3Sc", "r²SCAN": {"guest_to_neighbours_A": {"Al": [1.81], "Sc": [2.12]}, "largest_move_of_the_host_A": 0.26, "guest_Bader_charge_e": -0.92, "change_in_work_function_eV": -0.02, "segregation_energy_eV": -2.57}, "change_in_work_of_separation_eV_per_guest": {"r²SCAN": -1.39, "PBEsol": -1.46, "RPBE": -1.58}, "at_this_coverage": {"r²SCAN": {"J_m2": -0.26, "percent_of_the_clean_work": -5.4}}, "agreement": "The methods agree on the sign. In r²SCAN, PBEsol and RPBE it lowers the work of separation of the interface. They span 0.19 eV, or 12% of the largest."}, "with_the_guest_on_the_face_of_the_other_material": {"form": "added, on an atom of Ti that has come out through the N layer of the face of TiN", "r²SCAN": {"guest_to_neighbours_A": {"Ti": [1.77]}, "largest_move_of_the_host_A": 0.13, "guest_Bader_charge_e": -0.63, "change_in_work_function_eV": 1.96, "segregation_energy_eV": -1.94}, "change_in_work_of_separation_eV_per_guest": {"r²SCAN": -0.77, "PBEsol": -0.7, "RPBE": -1.23}, "at_this_coverage": {"r²SCAN": {"J_m2": -0.14, "percent_of_the_clean_work": -3.0}}, "agreement": "The methods agree on the sign. In r²SCAN, PBEsol and RPBE it lowers the work of this parting, which isn't the easiest. They span 0.53 eV, or 43% of the largest."}, "notes_on_the_results": {"doubts": ["Relaxed again without the guest, the host of the form on the TiN ends in another form, 0.33 eV below the clean parted cell in r²SCAN. The guest's energies there count from that host. If it takes that form only once the guest has gone, they're too high by as much.", "The clean Al3Sc parts more easily within itself, so this isn't where the joint would break, and its own atoms may also gain by staying on the other face."]}}, "structure": {"about": "The lowest form at the interface, relaxed in r²SCAN, in Å, from the guest outwards. The interface is normal to z.", "cell": [[8.669, 5.005, 0.0], [-8.669, 5.005, 0.0], [2.89, -1.668, 21.847]], "atoms": "F 0.00 0.00 0.00; Al -1.51 0.87 0.80; Al 1.52 0.87 0.80; Al 0.00 -1.75 0.80; Sc 0.00 0.00 -2.04; N -1.42 -0.82 1.85; N 0.00 1.64 1.85; N 1.42 -0.82 1.85; Ti 0.00 0.00 3.20; Al -1.45 2.49 -1.70; Al -1.43 -2.50 -1.70; Al -2.88 0.01 -1.70; Al 1.45 2.49 -1.70; Al 1.43 -2.50 -1.70; Al 2.88 0.01 -1.70; Sc -2.91 -1.68 0.57; Sc 0.00 3.36 0.57; Sc 2.91 -1.68 0.57; N 0.00 -3.38 1.81; N -2.92 1.69 1.81; N 2.93 1.69 1.80; Ti -1.43 2.51 3.20; Ti 1.43 2.51 3.20; Ti 2.89 -0.02 3.20; Ti -2.89 -0.02 3.20; Ti 1.46 -2.50 3.20; Ti -1.46 -2.50 3.20; Al -4.38 0.80 0.75; Al 1.50 -4.20 0.75; Al 4.39 0.80 0.75; Al -1.48 -0.86 -4.19; Al 1.48 -0.86 -4.19; Al 0.00 1.71 -4.19; N -1.45 0.83 4.42; N 1.45 0.83 4.42; N 0.00 -1.68 4.42; N 2.89 -3.38 1.90; N -4.37 -0.81 1.90; N 4.37 -0.81 1.90; Sc -2.88 1.66 -4.07; Sc 0.00 -3.33 -4.07; Sc 2.88 1.66 -4.07; Al -4.32 2.50 -1.72; Al 4.33 2.50 -1.72; N 0.00 3.34 4.42; N -2.89 -1.67 4.42; N 2.89 -1.67 4.42; Ti 0.00 1.66 5.66; Ti -1.44 -0.83 5.67; Ti 1.44 -0.83 5.66; Ti -4.33 -2.50 3.20; Ti 4.33 -2.50 3.20; Sc -5.78 0.00 -1.71; Sc 5.78 0.00 -1.71; Al -1.45 4.18 -4.10; Al -4.35 -0.84 -4.10; Al 4.35 -0.84 -4.10; Al -5.78 -1.61 0.75; Al 5.78 -1.61 0.75; N 2.89 3.33 4.43; N -4.33 0.83 4.43; N 4.33 0.83 4.43; N -1.44 -4.17 4.43; N 1.44 -4.17 4.43; N 5.78 1.63 1.90; Ti -2.89 1.67 5.67; Ti 2.89 1.67 5.67; Ti 0.00 -3.34 5.67; Ti 5.78 0.00 3.23; Ti -5.78 0.00 3.23; Al -1.45 0.84 -6.48; Al 0.00 -1.68 -6.48; Al 1.45 0.83 -6.48; N 0.00 0.00 6.93; Ti 1.44 4.17 5.67; Ti -4.33 -0.84 5.67; Ti -2.89 -3.34 5.67; Ti 4.33 -0.84 5.67; Ti 2.89 -3.34 5.67; Al 7.17 0.81 0.75; Al -5.77 1.66 -4.10; Al 5.77 1.66 -4.10; Sc 0.00 3.35 -6.49; Sc 2.90 -1.68 -6.49; Sc -2.90 -1.68 -6.49; N 5.78 -1.68 4.43; N -7.19 -0.82 1.90; N 7.19 -0.82 1.90; N 1.45 2.50 6.91; N -1.45 2.50 6.91; N -2.89 0.00 6.91; N -1.44 -2.51 6.91; N 2.89 0.00 6.91; N 1.44 -2.51 6.91; Al -2.89 3.34 -6.45; Al 4.34 0.83 -6.45; Al -4.34 0.83 -6.45; Ti -1.44 0.83 8.14; Ti 1.44 0.83 8.14; Ti 0.00 -1.66 8.14; Al -7.22 -0.82 -4.10; N 4.33 2.50 6.91; N 0.00 -5.00 6.91; N 4.34 -2.51 6.91; Ti 0.00 3.33 8.11; Ti -2.89 -1.67 8.11; Ti 2.89 -1.67 8.11; Al -5.78 -1.66 -6.45; Al -8.67 0.01 -1.72; Sc 0.00 0.00 -8.84; N -5.78 0.00 6.93; N 5.78 0.00 6.93; Ti 7.23 -0.84 5.67; Ti 8.67 -0.01 3.20; Ti -4.34 0.83 8.14; Ti 4.34 0.83 8.14; Ti 1.45 -4.18 8.14; Al -1.44 2.51 -8.82; Al 2.89 -0.01 -8.82; Al -2.89 -0.01 -8.82; Al 1.45 -2.50 -8.82; Al 1.44 2.51 -8.82; Al -1.45 -2.50 -8.82; N 0.00 1.70 9.44; N -1.47 -0.86 9.44; N 1.48 -0.86 9.44; Al -7.22 0.83 -6.45; Al 7.22 0.83 -6.45; Ti -5.78 -1.66 8.14; Ti 5.78 -1.66 8.14; Al 0.00 5.00 -8.82; Al -4.33 -2.50 -8.82; Al -4.34 2.50 -8.82; N -2.89 1.66 9.58; N 2.89 1.66 9.58; N 0.00 -3.34 9.58; N 1.41 4.15 9.44; N -4.30 -0.86 9.44; N 4.30 -0.86 9.44; N -2.89 -3.31 9.44; N 2.89 -3.31 9.44; Sc 5.78 0.00 -8.83; Sc -5.78 0.00 -8.83; Sc 0.00 0.00 10.77; Ti 7.22 0.83 8.14; Al -1.40 2.52 10.58; Al 1.40 2.52 10.58; Al -2.89 -0.06 10.58; Al 2.89 -0.06 10.58; Al -1.49 -2.48 10.58; Al 1.49 -2.48 10.58; Al -4.29 -2.48 10.58; Al 4.29 -2.48 10.58; N 7.25 -0.86 9.44; Sc -5.78 0.00 10.77; Sc 5.78 0.00 10.77; Al 8.67 -0.06 10.58"}, "run_times": ["relaxations with the learned potential PET-MAD, which propose the guest's sites, 4 runs (108 to 156 atoms): 115 to 432 s each on 16 vCPUs (AMD EPYC, Intel Xeon).", "r²SCAN relaxation, 23 runs (108 to 157 atoms): 80 to 1,409 s each on 8 vCPUs (AMD EPYC, Intel Xeon).", "r²SCAN single point, with a search for lower electronic states, in the DFT code, 3 runs (108 to 109 atoms): 279 to 431 s each on 8 vCPUs (AMD EPYC).", "PBEsol stresses of the perfect crystal, for its lattice, in the DFT code (4 atoms): 5 s on 16 vCPUs (AMD EPYC).", "PBEsol single point, with a search for lower electronic states, in the DFT code, 2 runs (108 to 109 atoms): 109 to 113 s each on 8 vCPUs (AMD EPYC).", "RPBE stresses of the perfect crystal, for its lattice, in the DFT code (4 atoms): 5 s on 16 vCPUs (AMD EPYC).", "RPBE single point, with a search for lower electronic states, in the DFT code, 2 runs (108 to 109 atoms): 134 to 137 s each on 8 vCPUs (AMD EPYC).", "r²SCAN single point, with a search for lower electronic states, in the DFT code, 7 runs (156 to 157 atoms): 468 to 713 s each on 16 vCPUs (AMD EPYC, Intel Xeon).", "PBEsol single point, with a search for lower electronic states, in the DFT code, 2 runs (156 to 157 atoms): 262 to 299 s each on 16 vCPUs (AMD EPYC, Intel Xeon).", "RPBE single point, with a search for lower electronic states, in the DFT code, 2 runs (156 to 157 atoms): 290 to 293 s each on 16 vCPUs (AMD EPYC).", "r²SCAN single point, with a search for lower electronic states, in the DFT code, 5 runs (156 to 157 atoms): 55 to 91 s each on one H100.", "PBEsol single point, with a search for lower electronic states, in the DFT code, 5 runs (156 to 157 atoms): 26 to 38 s each on one H100.", "RPBE single point, with a search for lower electronic states, in the DFT code, 5 runs (156 to 157 atoms): 28 to 47 s each on one H100."]}